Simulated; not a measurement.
{"formula": "BiAsO4", "space_group": "P2_1/c", "property": "band gap under pressure", "method": {"name": "r²SCAN, from cells of slightly less and more volume with the shape and atoms relaxed, at 0 K", "program": "dft", "known_error": "In our tests of r²SCAN on nine mostly stiff crystals without moments, the gap's dE/d ln V was on average 1.0 eV from the measured one and its dE/dP 7 meV per GPa, though a soft crystal's error per GPa can be many times that."}, "notes": ["The slopes leave out spin–orbit coupling, which can change them.", "The remaining notes are on the crystal's structure and ground state.", "With spin–orbit coupling a gap in r²SCAN is usually too narrow, so it needn't be nearer the real one than the gap without."], "values": {"gap_slope_with_pressure_meV_per_GPa": 35.5, "gap_slope_with_log_volume_eV": -2.94, "least_direct_gap_slope_with_log_volume_eV": -2.09, "hydrostatic_bulk_modulus_GPa": 83.0}, "structure": {"cell": {"a": 6.744, "b": 7.206, "c": 8.301, "beta": 126.66}, "sites": [["Bi", "4e", 0.1971, 0.1323, 0.2824], ["As", "4e", 0.3137, 0.6636, 0.202], ["O", "4e", 0.1347, 0.6433, 0.6124], ["O", "4e", 0.1629, 0.5035, 0.2372], ["O", "4e", 0.3599, 0.6018, 0.0267], ["O", "4e", 0.3878, 0.2076, 0.1084]], "relaxed_in": "r²SCAN", "starting_structure": "a measured one from the Crystallography Open Database"}, "ground_state": {"method": "r²SCAN", "program": "dft", "energy_above_hull_meV_per_atom": 0, "band_gap_eV": 3.95, "band_gap_with_spin_orbit_eV": 3.47, "magnetic_order": "none"}, "notes_on_the_results": {"notes": ["With 2% less and more volume (steps of 0.02 in ln V), and the shape and atoms relaxed, the pressure changes by +1.87 and −1.44 GPa, which is a bulk modulus of 83.0 GPa. Each 1% of volume changes a by 0.19%, b by 0.55% and c by 0.10%, and the angles too.", "The r²SCAN gap changes by +58 meV when squeezed and by −60 meV when stretched, so dE/d ln V is −2.94 eV and dE/dP is 35.5 meV per GPa.", "The least direct gap changes by +41 meV when squeezed and by −43 meV when stretched, so its dE/d ln V is −2.09 eV and its dE/dP is 25.2 meV per GPa.", "The remaining notes are on the crystal's structure and ground state.", "Without spin–orbit coupling, a wide gap in r²SCAN of an oxide of Bi is typically within about 10% of the measured edge of absorption."]}, "run_times": {"this_property": ["r²SCAN relaxation in a fixed cell, 9 runs (24 atoms, 126 k-points): from 30 s (6 steps) to 46 s (7 steps) on 16 vCPUs (AMD EPYC), summing to 5.8 min.", "r²SCAN single point with band energies, 3 runs (24 atoms, 36 k-points, bands at 57 k-points): 11 to 15 s each on 16 vCPUs (AMD EPYC), summing to 41 s.", "Together these used 1.7 vCPU-hours."]}}